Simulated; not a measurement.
{"formula": "InNpI4", "space_group": "C2/c", "property": "electric field gradients and quadrupole couplings", "method": {"name": "r²SCAN+rVV10", "program": "dft", "known_error": "In our tests on 74 crystals, none a known magnet or with a U, 83 quadrupole couplings lay typically 10% from the measured ones, but small ones can be far off, and in four salts with nearly degenerate d orbitals Fe's Mössbauer splittings were mostly 1.6 to 3 times too large."}, "notes": ["The gradients are for atoms at rest. Vzz is the tensor's principal value of largest size. A coupling is the size of eQVzz/h, for the isotope's tabulated quadrupole moment Q (Stone, IAEA, INDC(NDS)-0833, 2021). A site's number counts its element's sites in the structure's order.", "Spin–orbit coupling is left out, which can move the gradients at and beside In, Np and I. In our tests it moved some heavy elements' by next to nothing, and Bi's in Bi₂Se₃ by over half.", "The gradients are those of the magnetic state, whose order, uneven filling of the orbitals or slight distortion can give a site a gradient or an asymmetry that the structure's symmetry forbids. Where it makes a site's atoms differ, the largest is given. An NQR line leaves out the hyperfine field of that order, which would split it.", "The remaining notes are on the crystal's structure and ground state.", "A partly filled 5f shell has several states in r²SCAN, and a calculation can end in one that is up to 0.1 eV per atom above the lowest, with another gap and another ranking of the magnetic orders.", "The ground state's moments on neptunium are the spins alone, without the orbital moments that spin–orbit coupling brings. The real moments on neptunium, and their order, may be quite different, or they may vanish.", "r²SCAN puts the filled 5f levels of neptunium too high and the empty ones too low, so the real gap may be much wider than r²SCAN's, as it was by 1.5 to 2 eV in our tests of three dioxides.", "With spin–orbit coupling a gap in r²SCAN+rVV10 is usually too narrow, so it needn't be nearer the real one than the gap without.", "r²SCAN+rVV10 can choose the wrong magnetic order, or give one to a crystal that really has none."], "caution": "The crystal's structure or ground state is in some doubt; see the notes after the results.", "structure": {"cell": {"a": 19.533, "b": 4.578, "c": 13.877, "beta": 121.09}, "sites": [["In", "4e", 0, 0.2417, 0.25], ["Np", "4c", 0.25, 0.25, 0], ["I", "8f", 0.0811, 0.2595, 0.9645], ["I", "8f", 0.1968, 0.2497, 0.3193]], "relaxed_in": "r²SCAN+rVV10", "starting_structure": "a calculated one from the Alexandria database"}, "values": {"sites": {"In": {"Vzz_1e21_V_per_m2": 2.81, "asymmetry": 0.58, "isotope": "115In", "quadrupole_coupling_size_MHz": 52.5, "highest_NQR_line_MHz": 8.5}, "Np": {"Vzz_1e21_V_per_m2": null}, "I1": {"Vzz_1e21_V_per_m2": 4.78, "asymmetry": 0.4, "Vzz_axis": "at 43° to its shortest bond (to Np)", "isotope": "127I", "quadrupole_coupling_size_MHz": 79.5, "highest_NQR_line_MHz": 23.2}, "I2": {"Vzz_1e21_V_per_m2": -8.89, "asymmetry": 0.32, "Vzz_axis": "at 79° to its shortest bond (to Np)", "isotope": "127I", "quadrupole_coupling_size_MHz": 148, "highest_NQR_line_MHz": 43.5}}}, "ground_state": {"method": "r²SCAN+rVV10", "program": "dft", "energy_above_hull_meV_per_atom": 65, "magnetic_order": "ferromagnetic", "kind_of_order_is_decided_in_this_method": false}, "notes_on_the_results": {"notes": ["In 10²¹ V/m², Vzz comes out as −17.3 (asymmetry 0.67) at Np. That isn't given as a value, since the f shell may be partly filled, and this calculation can't be relied on for which of its orbitals are filled.", "By Löwdin's projections, I1's p orbital along the axis of Vzz holds 1.72 electrons, and the two across it 1.77 each on average; I2's p orbital along the axis of Vzz holds 1.77 electrons, and the two across it 1.71 each on average. These counts move charge from anions to cations, so they compare only between sites with like neighbours, and to about 0.03 electron. In our tests an imbalance of under 0.2 electron followed the gradient poorly.", "The remaining notes are on the crystal's structure and ground state.", "The magnetic order is undecided, since the lowest states are too close to rank with confidence.", "The gap depends on the order: in r²SCAN+rVV10 and on the same k-points, another state, with opposed spins and no net moment, has a gap that is 0.14 eV wider."]}, "run_times": {"this_property": ["r²SCAN+rVV10 single point with electric field gradients (12 atoms, 96 k-points, spin-polarised): 11 min on 16 vCPUs (AMD EPYC).", "r²SCAN+rVV10 single point (12 atoms, 96 k-points, spin-polarised): 17 min on 16 vCPUs (Intel Xeon).", "Together these used 7.4 vCPU-hours."]}}